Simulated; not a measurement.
{"formula": "TiGeO4", "space_group": "I-4m2", "property": "piezoelectric response", "method": {"name": "r²SCAN, from the Berry phases and stresses of strained cells, the Born charges and the vibrations at Γ, at 0 K", "program": "dft", "known_error": "In our tests of r²SCAN on three crystals like wurtzite, d₃₃ was 2 to 20% from the measured one, and a soft crystal's coefficients, or those whose electrons' and atoms' parts largely cancel, can be much further off."}, "notes": ["The coefficients are the independent ones of one domain, in Voigt's notation, with x along a and y in the plane of a and b. e is for a held strain, and d for a free crystal. Both change sign in the inverted crystal.", "The remaining notes are on the crystal's structure and ground state.", "The gap in r²SCAN is typically 20 to 30% too narrow, by our tests."], "values": {"largest_longitudinal_e_C_per_m2": 0.38, "largest_longitudinal_d_pC_per_N": 2.0, "largest_shear_d_pC_per_N": 5.5, "size_of_hydrostatic_d_pC_per_N": 0.0, "largest_longitudinal_g_mV_m_per_N": 13.5, "largest_thickness_coupling_k2_percent": 0.3, "largest_shear_thickness_coupling_k2_percent": 1.4, "largest_clamped_film_e31f_C_per_m2": 0.68, "largest_harvesting_figure_GPa": 4.1, "e_C_per_m2": {"e15": -0.15, "e31": -0.68}, "d_pC_per_N": {"d15": -2.3, "d31": -2.8}, "elastic_constants_GPa": {"C11": 368, "C12": 122, "C13": 153, "C33": 264, "C44": 65.6, "C66": 71.6}}, "structure": {"cell": {"a": 3.702, "c": 9.611}, "sites": [["Ti", "2a", 0, 0, 0], ["Ge", "2c", 0, 0.5, 0.25], ["O", "4e", 0, 0, 0.2089], ["O", "4f", 0, 0.5, 0.0539]], "relaxed_in": "r²SCAN", "starting_structure": "a calculated one from the Alexandria database"}, "ground_state": {"method": "r²SCAN", "program": "dft", "energy_above_hull_meV_per_atom": 57, "magnetic_order": "none"}, "notes_on_the_results": {"notes": ["The longitudinal e is largest in size along (x, y, z) = (0.82, 0.00, 0.58), at −0.38 C/m². Of that, +0.22 comes from the electrons with the atoms held, and −0.60 from the atoms' shifts, to which the vibration at 463 cm⁻¹ (60% O and 36% Ti, by kinetic energy) gives −0.41.", "A plate's most nearly longitudinal thickness vibration has a coupling k² of up to 0.3%, with the plate's normal along (x, y, z) = (0.76, 0.00, 0.65). Along it, the static permittivity with the cell held is 15.9, and the stiffness against stretching is 308 GPa. A shear thickness vibration's k² is up to 1.4%, with the normal along (x, y, z) = (0.44, 0.44, 0.79). Its motion is along (x, y, z) = (0.71, −0.71, 0.00), with an e of 0.40 C/m² in size and a stiffness at zero field of 87.4 GPa. The static permittivity along that normal is 14.8.", "In a film that its substrate holds in the plane, the transverse coefficient e₃₁,f, which is the charge on its faces for a stretch in the plane, is up to 0.68 C/m² in size, with the film's normal along c. With that normal, e₃₁,f is −0.68 C/m² for a stretch along (x, y, z) = (1.00, 0.00, 0.00), against +0.68 for one across that. Of the −0.68, −0.05 comes from the electrons with the atoms held, and −0.63 from the atoms' shifts, to which the vibration at 463 cm⁻¹ (60% O and 36% Ti, by kinetic energy) gives −1.06. The harvesting figure e₃₁,f²/ε is up to 4.1 GPa, with the normal along c, where the film's relative permittivity is 12.6.", "In size, the largest longitudinal d is 2.0 pC/N, along (x, y, z) = (0.82, 0.00, 0.58). The largest voltage coefficient g of a plate with electrodes on its faces, which is d over the free crystal's permittivity, both along its normal, is 13.5 mV m/N, along (x, y, z) = (0.79, 0.00, 0.62). The largest shear coefficient of any cut is 5.5 pC/N in size, with the field along c, and the shear in the plane normal to the field. The crystal isn't polar, so an equal pressure on all sides gives no polarisation."]}, "run_times": {"this_property": ["r²SCAN DFPT Γ-point phonons, permittivity and Born charges with their ground state (6 atoms, 147 k-points, further k-points of its own for the field's response): 23 s on 4 vCPUs (AMD EPYC).", "r²SCAN single point with Berry-phase polarisation, 5 runs (6 atoms, 7×7×7 k-mesh): 5 to 10 s each on 4 vCPUs (AMD EPYC), summing to 44 s.", "Together these used 4.5 vCPU-minutes."]}}